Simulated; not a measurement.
{"formula": "NiP3O9", "space_group": "P-1", "property": "refractive index and optical absorption", "method": {"name": "r²SCAN+U by independent particles, moved to HSE06's gap, without excitons, local fields, phonons or spin–orbit coupling", "program": "dft", "known_error": "We have no test on magnets, and in our tests on 54 other crystals with direct gaps over 1.2 eV, it missed the refractive index measured below the gap by 3% on average."}, "notes": ["HSE06 can hold up moments and open a false gap in a compound that is really a metal, as many with one d electron or a mixed valence are.", "The onsets share the error of HSE06's gap. In our tests on 44 magnetic insulators of 3d metals, HSE06 missed the measured gap, mostly an edge of absorption, by 0.7 eV on average, and was usually too wide.", "The remaining notes are on the crystal's structure and ground state.", "In our tests on oxides, the gap in r²SCAN with a U missed measured ones by 0.5 eV on average, and was about as often too wide as too narrow.", "r²SCAN+U can choose the wrong magnetic order, or give one to a crystal that really has none."], "caution": "Some of these results are doubtful; see the notes after them.", "structure": {"cell": {"a": 6.505, "b": 6.957, "c": 7.311, "alpha": 75.08, "beta": 86.63, "gamma": 88.52}, "sites": [["Ni", "2i", 0.1362, 0.0878, 0.1348], ["P", "2i", 0.1272, 0.7614, 0.5449], ["P", "2i", 0.3098, 0.3866, 0.7579], ["P", "2i", 0.3548, 0.9676, 0.7777], ["O", "2i", 0.0575, 0.2415, 0.3263], ["O", "2i", 0.1123, 0.8282, 0.3367], ["O", "2i", 0.1579, 0.3405, 0.9264], ["O", "2i", 0.1739, 0.9318, 0.9207], ["O", "2i", 0.2228, 0.5378, 0.5805], ["O", "2i", 0.3106, 0.8802, 0.6042], ["O", "2i", 0.3565, 0.2032, 0.6725], ["O", "2i", 0.4399, 0.0968, 0.156], ["O", "2i", 0.4981, 0.535, 0.182]], "relaxed_in": "r²SCAN+U (U = 2.4 eV on Ni)", "starting_structure": "a calculated one from the Alexandria database"}, "values": {"refractive_index_at_long_wavelengths": 1.87, "electronic_permittivity": 3.51, "refractive_index_at_589_nm": 1.31, "refractive_index_at_589_nm_by_polarisation": {"at 42° from b": 1.02, "at 37° from c": 1.44, "at 48° from a": 1.69}, "birefringence_at_long_wavelengths": 0.475, "birefringence_at_589_nm": 0.675, "abbe_number": null, "onset_of_direct_absorption_at_1_per_μm_eV": 1.45, "onset_above_band_gap_eV": 0.01, "onset_of_direct_absorption_at_10_per_μm_eV": 1.51, "direct_absorption_at_589_nm_per_μm": 12, "efficiency_of_an_ideal_solar_cell_0.5_μm_thick_by_direct_absorption_percent": 32.4}, "ground_state": {"method": "r²SCAN+U", "program": "dft", "energy_above_hull_meV_per_atom": 90, "magnetic_order": "antiferromagnetic"}, "notes_on_the_results": {"notes": ["Every transition is moved up by 0.91 eV, which makes the least direct gap 1.45 eV, as in HSE06. That is also its band gap, to within 0.02 eV.", "The transition across r²SCAN+U's least direct gap is forbidden or nearly so: its Kane energy 2|p|²/m is under 0.01 eV. No transition at that point up to 3.0 eV higher has a mean Kane energy of 1 eV. But absorption is strong just above that gap, so the transition across the least direct gap doesn't describe the edge.", "The polarisations' onsets lie close together: their spread, from where one reaches 1 per μm to where all do, is 0.06 eV.", "Up to 8 eV, the mean ε₂, smoothed by 0.1 eV, has peaks of 2.9 at 1.7 eV, 0.80 at 2.7 eV, 0.44 at 5.9 eV and 0.49 at 7.4 eV.", "Light of 589 nm lies above the direct gap, so the index there is the real part of a complex one, which we haven't tested and which can change fast with the wavelength. The mean index doesn't rise from 656 nm to 486, where it is 1.76 and 1.57, so it has no Abbe number.", "Sunlight (AM1.5G) offers 31.1 mA/cm² above the band gap of 1.44 eV, of which a film 500 nm thick on a mirror, with no reflection at its front, absorbs 30.7. With only the radiative loss of a perfect absorber with that gap, a film's efficiency would be 32.4%. That is as uncertain as the absorption near the edge.", "The shift exceeds the gap that it corrects, so the strength of the absorption near the edge is uncertain. Where that absorption is strong, the index is uncertain too, even at long wavelengths. In a magnet one shift for all transitions is crude, and those within an ion's own shell, which colour many such crystals, are missing.", "The remaining notes are on the crystal's structure and ground state.", "Another structure of this formula, one from the Materials Project in space group P1, lies 29 meV per atom below the crystal."]}, "run_times": {"this_property": ["HSE06 single point with band energies (52 atoms, 12 k-points, bands at 7 k-points, spin-polarised): 96 s on 32 vCPUs (AMD EPYC).", "r²SCAN+U single point with independent-particle optics (52 atoms, 80 k-points, 337 bands, k·p interpolation between the k-points, spin-polarised): 4.9 min on 16 vCPUs (AMD EPYC).", "r²SCAN+U single point with independent-particle optics (52 atoms, 80 k-points, 1 k-point for the optics, 85 empty bands, spin-polarised): 4.2 min on 16 vCPUs (AMD EPYC).", "Together these used 3.3 vCPU-hours."]}}